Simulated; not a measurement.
{"property": "binding energies and charge levels of a defect pair", "host": "zinc-blende GaSb", "formula": "GaSb", "space_group": "F-43m", "defect": "Si on a site of Sb next to Zn on a site of Ga", "symbol": "Si_Sb–Zn_Ga", "method": "The defects' values and the gaps are calculated by DFT, and not measured. The main ones are the hybrid HSE06's, with r²SCAN's beside them where those were obtained. The program is the DFT code, a plane-wave PAW code, at 420 eV, with one mean-value k-point in each supercell. In every functional the cell is held at r²SCAN's lattice, and the host's sites and the distances between them are r²SCAN's. At each charge r²SCAN relaxed many starts in the small cell (sites, bonds made or broken, spins and random moves), and the best of those in the main cell. HSE06 then relaxed the best few at the charges that might be stable, with further starts where a carrier might settle on one atom. In the main cell the lowest states' energies add r²SCAN's change from that k-point to a 2×2×2 mesh. Charged cells have Kumagai and Oba's correction (Phys. Rev. B 89, 195205), by our own code, with the static permittivity. Band edges are the perfect crystal's in the same functional, a hybrid's from a coarse mesh plus r²SCAN's change to a fine one, and they aren't shifted to the measured gap. As a check of the size, r²SCAN's lowest structures were relaxed again in the large cell. There is no spin–orbit coupling, dispersion term or vibrational energy. Each run's spin is collinear and fixed. Open shells with no net spin were tried only on dangling bonds in a covalent crystal, or where some moments had turned over by themselves. Holes on separate anions were mostly tried only with parallel spins, so their net spin is undecided.", "known_error": "Against 60 measured levels of pairs, most of them in Si and none a deep one in an oxide, this method's HSE06 missed by 0.09 eV on average and by at most 0.42, so close levels or spins may be in the wrong order, and 14 of the 60 came out metastable or at or beyond a band's edge. Against 18 measured binding energies HSE06 missed by 0.21 eV on average and by at most 0.74, nearly always binding too strongly. Other functionals' values weren't checked against measurements. Levels in wide-gap oxides and nitrides are probably less sure, since they move with the share of exact exchange. The large cell moved about 95% of r²SCAN's levels and bindings by 0.09 eV or less, though it tends to move a layered host's further. Searching 61 defects again, with three times the random moves, found a lower state in HSE06 for 5 of them, by 0.2 to 0.5 eV, and at 7 of 183 stable charges.", "definitions": "The two parts are nearest neighbours of their kinds of site, and an interstitial lies beside its partner or on an atom beside it. A binding energy is the separate parts' energy less the pair's, so it's positive where they attract. At a fixed charge the parts share it in the cheapest way that their counted states allow, which may leave a hole (h⁺) or an electron (e⁻) to the crystal. At a given Fermi level each has its own stable charge, and electrons come and go at that level. A neutral defect is the lowest of its neutral state and its charged ones with their carriers given to the crystal, at the band's edge or self-trapped. Each charge has the lowest sites, shape and spin that were found for it, so a level may join states on unlike sites. Levels are thermodynamic. Stable charges, structures and unlabelled values are HSE06's. A level at or just beyond an edge is of a localised state, and may lie inside the real gap, above all where HSE06's is too narrow. Another functional's values are for the same charges, from its own valence band, and may lie outside its own gap. They're left out where no such state was obtained in it, or its lowest isn't counted. A state isn't counted if a carrier has over 30% of its weight spread on the far half of the atoms, so shallow, hydrogen-like levels are missing, and such a donor or acceptor shows as charged across the gap. Nor is one in which the host breaks down at an extreme charge, by joining its anions with more holes than the parts bring or by further atoms leaving their sites, though most that have a milder charge's shape do count, as do most pairs with v_O at +2. Such states weren't searched in full. A state's energy is its cell's less the perfect cell's, with its electrons exchanged at the valence band's top and no reservoir for its atoms. Its nearest atoms are in Å from its middle. An atom's moment is the spin in its share of the cell, which can be a neighbour's dangling bond's. A small v is a vacancy.", "notes_with_values_in_HSE06_unless_they_name_another_method": [], "band_gap_eV": {"HSE06": 0.76, "r2SCAN": 0.41}, "binding_energies": {"at_fixed_charge": [{"reaction": "Si_Sb(-1) + Zn_Ga(-1) → Si_Sb–Zn_Ga(-2)", "binding_eV": {"HSE06": -0.44, "r2SCAN": -0.41, "r2SCAN_in_the_large_cell": -0.41}}], "by_fermi_level_in_HSE06": [{"fermi_level": "the valence band's top", "reaction": "Si_Sb(-1) + Zn_Ga(-1) → Si_Sb–Zn_Ga(-2)", "binding_eV": {"HSE06": -0.44}}, {"fermi_level": "mid-gap", "reaction": "Si_Sb(-1) + Zn_Ga(-1) → Si_Sb–Zn_Ga(-2)", "binding_eV": {"HSE06": -0.44}}, {"fermi_level": "the conduction band's bottom", "reaction": "Si_Sb(-1) + Zn_Ga(-1) → Si_Sb–Zn_Ga(-2)", "binding_eV": {"HSE06": -0.44}}], "between_neutral_defects_in_HSE06": {"binding_eV": {"HSE06": -0.44}, "with_their_carriers_in_the_crystal": ["Si_Sb–Zn_Ga(-2)", "Si_Sb(-1)", "Zn_Ga(-1)"]}, "further_apart_in_r2SCAN": {"charge": -2, "about": "Some pairings beyond nearest neighbours, on the nearest pair's kinds of site, each relaxed once at its spin, with no search. A negative energy means that it's bound more strongly.", "pairings": [{"sites_apart_Å": 5.09, "energy_above_the_nearest_pair_eV": {"r2SCAN": -0.22}}]}}, "stable_charges_in_HSE06": [-2], "charge_transition_levels": [], "parts_alone": {"Si_Sb": {"stable_charges_in_HSE06": [-1], "charge_transition_levels": []}, "Zn_Ga": {"stable_charges_in_HSE06": [-1], "charge_transition_levels": []}}, "states": [{"method": "HSE06, with r²SCAN's change to the finer mesh in its energy", "charge": -2, "stable_for_fermi_levels_eV": [0.0, 0.76], "net_spin_μB": 0, "structure": "One Si lies on a 4-fold site of Sb, with 1 Zn at 2.40 Å and 3 Ga at 2.41 Å. One Zn lies on a 4-fold site of Ga, with 1 Si at 2.40 Å and 3 Sb at 2.66 Å. Those two atoms are 2.40 Å apart.", "energy_eV": {"HSE06": 6319.031}, "of_which_Kumagai_Oba_correction_eV": 0.345, "nearest_atoms": ["Si -0.69 0.69 -0.69", "Zn 0.69 -0.69 0.69", "Ga -2.10 2.10 0.67", "Ga -2.10 -0.67 -2.10", "Ga 0.67 2.10 -2.10", "Sb 2.31 0.67 2.31", "Sb 2.31 -2.31 -0.67", "Sb -0.67 -2.31 2.31"]}], "search": {"charges_tried": [-4, -3, -2, -1, 0], "r2SCAN_relaxations_in_the_small_cell": 129, "r2SCAN_relaxations_in_the_main_cell": 5, "HSE06_relaxations": 1}, "host_crystal": {"lattice": "relaxed in r²SCAN", "primitive_cell_Å": ["3.0663 -3.0663 0.0000", "-3.0662 0.0000 -3.0659", "3.0663 3.0663 0.0000"], "atoms_Å": ["Ga 3.0663 3.0663 0.0000", "Sb 1.5332 -1.5332 -1.5330"], "static_permittivity_in_r2SCAN_xx_yy_zz": [16.8, 16.8, 16.8], "supercells": {"small": {"atoms": 64, "nearest_image_Å": 12.3}, "main": {"atoms": 216, "nearest_image_Å": 18.4, "matrix": [[3, 6, 3], [3, 0, 3], [3, 0, -3]], "k_point": [0.23, -0.23, -0.25]}, "large": {"atoms": 384, "nearest_image_Å": 24.5}}}, "run_times": ["search of many r²SCAN relaxations, four at a time, in the small cell, 9 runs (64 atoms): 566 to 1,751 s each on 16 vCPUs (AMD EPYC).", "r²SCAN relaxation, in the main cell, 7 runs: 6 to 13 s each on one H100.", "HSE06 band edges, in the primitive cell (2 atoms): 10 s on 32 vCPUs (AMD EPYC).", "r²SCAN band edges, in the primitive cell, 2 runs (2 atoms): 6 to 26 s each on 32 vCPUs (AMD EPYC).", "HSE06 relaxation, in the main cell, 2 runs: 19 to 23 s each on one H100.", "r²SCAN single point, in the main cell on 2×2×2 k-points, 4 runs: 13 to 14 s each on one H100.", "r²SCAN single point, in the main cell: 6 s on one H100.", "r²SCAN relaxation, in the large cell, 2 runs: 14 to 18 s each on one H100."]}